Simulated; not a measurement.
{"formula": "Hg3AsI3", "space_group": "Pm", "property": "spin–orbit splittings at the band edges", "method": {"name": "r²SCAN with spin–orbit coupling", "program": "dft", "known_error": "In our tests on 11 semiconductors with no atom heavier than tellurium, r²SCAN's split-off energies were typically 5% under the measured ones (in Carrier and Wei, arXiv:cond-mat/0403409), while its gaps are usually too narrow, and its spin splittings have had only one test against measurement (Sakano et al., arXiv:1205.3005)."}, "notes": ["The bands, and so the gap, were made self-consistent with spin–orbit coupling, with no atom moved.", "Coordinates of k are in the reciprocal axes of the conventional cell."], "caution": "Some of these results are doubtful; see the notes after them.", "values": {"r²SCAN_gap_without_the_coupling_eV": 0.63, "r²SCAN_gap_with_the_coupling_eV": 0.57, "valence_top_at": "near k = (0, 0.01, 0)", "conduction_bottom_at": "near k = (0, 0.01, 0)", "valence_spin_splitting_meV": 10, "valence_spin_splitting_coefficient_α_eV_Å": 0.95, "conduction_spin_splitting_meV": 11, "conduction_spin_splitting_coefficient_α_eV_Å": 0.83}, "structure": {"cell": {"a": 7.404, "b": 4.681, "c": 7.201, "beta": 78.21}, "sites": [["Hg", "1a", 0, 0, 0], ["Hg", "1a", 0.5301, 0, 0.888], ["Hg", "1b", 0.2335, 0.5, 0.5818], ["As", "1a", 0.263, 0, 0.7179], ["I", "1a", 0.6591, 0, 0.2326], ["I", "1b", 0.1949, 0.5, 0.1925], ["I", "1b", 0.7743, 0.5, 0.707]], "relaxed_in": "r²SCAN+rVV10", "starting_structure": "a calculated one, made by putting other elements into a structure from the Materials Project or the Crystallography Open Database and relaxing it with the learned potential PET-OMat"}, "ground_state": {"method": "r²SCAN+rVV10", "program": "dft", "energy_above_hull_meV_per_atom": 36, "magnetic_order": "none"}, "notes_on_the_results": {"notes": ["r²SCAN's gap with the coupling, 0.57 eV, is well under HSE06's with spin–orbit coupling, 0.95, which can make the spin splittings many times too large.", "Without the coupling, neither edge is a threefold level that lies clear of the other bands, so no split-off energy is given.", "Spins at the valence edge: the band's two branches lie 9.7 meV apart. The edge lies 0.036 Å⁻¹ from Γ, where time reversal makes them meet, and 3.6 meV higher than the band there. Near Γ they part by 2αk, with a linear coefficient α of 0.95 eV Å along [0 1 0], 0.17 roughly along [3 0 1], and next to nothing at right angles to both. The edge's offset is partly in a direction with less splitting, and parts the levels only as 0.006 Å⁻¹ would at the largest α. The spins keep mostly to one axis, roughly along [3 0 −2]. Their component along it makes up 99% of their squared length, with each direction of k weighted by its splitting squared. Rashba's pattern makes up 57% of the spins' squared length, with the same weights.", "Spins at the conduction edge: the band's two branches lie 11 meV apart. The edge lies 0.007 Å⁻¹ from Γ, where time reversal makes them meet, and 1.4 meV lower than the band there. Near Γ they part by 2αk, with a linear coefficient α of 0.83 eV Å along [0 1 0], 0.31 roughly along [2 0 1], and next to nothing at right angles to both. The spins mix Rashba's pattern with Dresselhaus's. Their component along any one axis makes up at most 88% of their squared length, with each direction of k weighted by its splitting squared. Rashba's pattern makes up 30% of the spins' squared length, with the same weights.", "The remaining notes are on the crystal's structure and ground state.", "The crystal's relaxation moved far from the starting structure.", "At its size, the gap in r²SCAN+rVV10 is typically 20 to 40% too narrow, by our tests, and can be under half the real one."]}, "run_times": {"this_property": ["r²SCAN single point, 2 runs (7 atoms): 8 s (36 k-points) and 15 s (150 k-points) on 4 vCPUs (AMD EPYC).", "r²SCAN single point with band energies (7 atoms, 120 k-points, bands at 164 k-points): 9 s on 16 vCPUs (AMD EPYC).", "r²SCAN single point with band energies (7 atoms, 120 k-points, bands at 5 k-points): 16 s on 4 vCPUs (AMD EPYC).", "r²SCAN+SOC single point with band energies (7 atoms, 60 k-points, with a search for the band edges over many further k-points): 22 s on 16 vCPUs (AMD EPYC).", "Together these used 11 vCPU-minutes."]}}